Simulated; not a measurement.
{"formula": "Fe3GaGe2", "space_group": "P6/mmm", "property": "relaxed structure and formation energy", "method": {"name": "r²SCAN", "program": "dft", "known_error": "On magnetic metals in our tests, it missed measured formation enthalpies by 0.08 eV per atom and volumes by 2% on average. Its competing phases and elements may have used one too. Put on one zero, their energies agreed within 0.13 meV per atom in nine of ten, but about one magnetic run in fifty ended in another state."}, "notes": ["A learned potential took the relaxation's first steps, and DFT finished it. No distortion of lower symmetry was looked for, except any that an order of spins or orbitals brings, so the crystal may be unstable against one.", "The hull is built from a list of measured and predicted phases of these elements, in the same method. Most of those were relaxed by a learned potential and then loosely by DFT, which in a few left the potential's cell as it was.", "In our tests the cohesive energies of 22 transition metals missed by 0.4 eV per atom on average, and a compound carries its elements' errors in proportion.", "The states at the Fermi level are averaged over about 0.1 eV.", "The formation energy is relative to ferromagnetic bcc Fe, α-Ga and diamond Ge.", "Our list of phases has no other structure of this formula, so none was compared.", "r²SCAN puts the magnetic metals Cr, Fe and Co too low in energy beside many of their compounds, so one that has been made can seem unstable, most of all where that element is among its competing phases. In our tests, the formation energies of CoSb, Co₂P, Zr₂Co, HfCo₂, FeGe, FeSi and Cr₃Si lay about 0.1 to 0.2 eV per atom above measured ones, but those of Pt's alloys with Cr or Fe (CrPt₃, FePt, FePt₃ and Fe₃Pt) lay about as far below.", "r²SCAN can give a metal moments that are too large, or that the real one lacks, and can choose the wrong order."], "values": {"formation_energy_eV_per_atom": -0.083, "energy_above_hull_meV_per_atom": 1, "cohesive_energy_eV_per_atom": 4.18, "band_gap_eV": 0.0, "states_at_fermi_level_per_eV_per_atom": 0.3, "unenhanced_sommerfeld_coefficient_mJ_per_K2_per_mol_of_atoms": 0.71, "density_g_per_cm3": 7.29, "volume_Å3_per_atom": 14.53, "magnetic_order": "antiferromagnetic", "kind_of_order_is_decided_in_this_method": true, "net_moment_μB_per_formula_unit": 0.0, "dimensions_of_bonding": 3, "is_polar": false, "nearest_neighbours_Å": {"Fe–Ge": 2.48, "Fe–Ga": 2.49}, "neighbours": {"Fe": "4 Ge at 2.48 Å, 4 Fe at 2.49 Å and 2 Ga at 2.49 Å", "Ga": "6 Fe at 2.49 Å", "Ge": "6 Fe at 2.48 Å and 3 Ge at 2.88 Å"}, "shortest_distances_of_other_pairs_Å": {"Ga–Ge": 3.52}, "lowest_mixture_of_other_formulas": [{"formula": "Fe3Ga", "space_group": "Pm-3m", "share_of_atoms": 0.667, "formation_energy_eV_per_atom": -0.126, "structure_is_from": "the Materials Project"}, {"formula": "Ge", "share_of_atoms": 0.333}], "energy_above_that_mixture_meV_per_atom": 1}, "structure": {"cell": {"a": 4.986, "c": 4.05}, "sites": [["Fe", "3f", 0.5, 0, 0], ["Ga", "1a", 0, 0, 0], ["Ge", "2d", "1/3", "2/3", 0.5]], "relaxed_in": "r²SCAN", "before_relaxation": {"source": "a calculated one, made by putting other elements into a structure from the Materials Project or the Crystallography Open Database and relaxing it with the learned potential PET-OMat", "space_group": "P6/mmm", "cell": {"a": 4.998, "c": 4.028}, "sites": [["Fe", "3f", 0.5, 0, 0], ["Ga", "1a", 0, 0, 0], ["Ge", "2d", "1/3", "2/3", 0.5]]}}, "notes_on_the_results": {"notes": ["The relaxed crystal is itself among the listed phases, one from our own calculations.", "Its electrons could fill whole bands, but these overlap the next by at least 0.80 eV."]}, "run_times": {"relaxation_and_ground_state": ["The learned potential PET-OMat, first guess at the structure, which DFT may not use (6 atoms): 10 s on 4 vCPUs (Intel Xeon).", "r²SCAN single point, 18 runs: from 5 s (6 atoms, 640 k-points, light settings) to 84 s (6 atoms, 640 k-points, spin-polarised, light settings) on 4 vCPUs, summing to 6.8 min.", "r²SCAN single point, 2 runs (12 atoms, spin-polarised): 26 s (320 k-points, light settings) and 28 s (600 k-points) on 16 vCPUs.", "r²SCAN relaxation (6 atoms, 576 k-points, spin-polarised, 6 steps): 19 s on 4 vCPUs (Intel Xeon 6975P-C).", "r²SCAN relaxation, 2 runs (12 atoms, spin-polarised, 6 steps): 38 s (256 k-points) and 39 s (240 k-points) on 16 vCPUs (Intel Xeon).", "r²SCAN relaxation (12 atoms, 600 k-points, spin-polarised, 5 steps): 4 s on one H100 GPU.", "r²SCAN single point with band energies (12 atoms, 600 k-points, bands at 125 k-points, spin-polarised): 53 s on 4 vCPUs (Intel Xeon 6975P-C).", "Together these used 67 vCPU-minutes and 4 s of an H100."]}}